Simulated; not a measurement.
{"series": "the vacancy at site 66 in a stack of nitrided SiO₂ on Si(110), and in stacks of the same bonding, by the channel's share of Ge", "what_changes": "the channel's share of Ge", "about": "These values are gathered from the members' own records, and the series may have further members that aren't given here. A pair of members is compared in the methods that have both. The methods disagree on it if two put it in opposite orders, each by more than any stated margin, and it's otherwise too close to tell if one is within that margin. Signs are counted likewise. A percentage is null where the mean size is within the margin. Agreement between methods doesn't show that they're right.", "quantities": [{"quantity": "the level +2/+1, in eV over the valence edge that each member names", "methods_and_checks": ["Plane-wave PAW DFT, with waves that fade out about a cutoff of 510 eV and end at 561, the one k-point (¼, ¼, ¼) and 0.01 eV of Gaussian smearing. The meta-GGA r²SCAN and the screened hybrid HSE06 each relaxed all the atoms, at a fixed lattice. Each cell is a periodic stack of 200 to 350 atoms or so, and a charge's images are corrected for in a model of layered dielectrics. Each charge has the lowest form that a search found near that site with the charge kept at the defect. Where a level lies outside the stack's gap, one of its charges is only metastable, and may lie several eV over a form that gives its carrier to the bands. A layer's band edges are calculated apart, in the same functional on a k-mesh, and lined up by the potential at its inner atoms. They are the bulk material's, and lack a thin layer's confinement, though a monolayer's are those of the lone sheet. A crystal's have r²SCAN's shift from spin–orbit coupling, which nothing else has, and a glass's lie in the tails of its bands. Against 10 measured levels of dangling bonds at Si and SiC under SiO₂, HSE06 was 0.58 eV off on average (28% of the gap). That failed our check, as it did no better between like cases than predicting no change. On Si its +1/0 levels were on average 0.31 eV too low (28%), and its 0/−1 levels 0.13 eV too high (12%). On SiC those of a C adatom over a second-layer C, which may not be the measured centre, were 2.01 eV too high (62%). Against 46 measured levels of main-group defects in bulk crystals, placed in the middle of such stacks' channels, HSE06 gave a value for 43, and was 0.13 eV off on average (7% of the gap). That missed our marks, but beat predicting no change between like cases. Against 24 measured levels of transition metals placed likewise, HSE06 was 0.18 eV off on average (13% of the gap). That passed our check. Against 9 measured levels in insulators, which are less surely assigned, HSE06 gave a value for 7, and was 0.54 eV off on average (8% of the insulator's calculated gap), mostly too low. That missed our marks, but beat predicting no change between like cases. Against 36 measured valence offsets at insulators, HSE06 was 0.73 eV off on average (36% of their size), mostly too low. That missed our marks, but beat predicting no change between like cases. HSE06's isotropic hyperfine couplings were a median of 22% from 9 measured ones. That missed our marks, but beat predicting no change between like cases."], "members": [{"member": "0%: a vacancy of Si, 8.4 Å into the Si from interface 1, Si(110) under nitrided SiO₂ (at Si66, which was bonded to four Si), from the valence edge of Si", "note": "In r²SCAN charge −4 lies 0.12 eV lower, by its relaxation alone, once the defect has moved to a site nearby, which isn't counted here. In charge −1 the atoms ended in different forms in HSE06 and r²SCAN, so part of their difference is one of structure.", "HSE06": -0.08, "HISS": 0.07, "TASK": -0.37, "r²SCAN": -0.23}, {"member": "25%: a vacancy of Si, 8.5 Å into the Si₀.₇₅Ge₀.₂₅ from interface 1, strained Si₀.₇₅Ge₀.₂₅(110) under nitrided SiO₂ (at Si66, which was bonded to three Ge and one Si), from the valence edge of Si₀.₇₅Ge₀.₂₅", "HSE06": -0.24, "HISS": -0.11, "TASK": -0.49, "r²SCAN": -0.39}], "agreement": {"margin": 0.05, "HISS against HSE06": {"on_each_member's_sign": {"agree": 1, "disagree": 1}, "on_each_pair's_order": {"agree": 1, "disagree": 0}, "mean_difference": 0.14, "mean_absolute_difference_as_percent_of_the_mean_size": 87.5, "mean_absolute_difference_in_changes_between_members_as_percent_of_their_mean_size": 12.5}, "TASK against HSE06": {"on_each_member's_sign": {"agree": 2, "disagree": 0}, "on_each_pair's_order": {"agree": 1, "disagree": 0}, "mean_difference": -0.27, "mean_absolute_difference_as_percent_of_the_mean_size": 168.8, "mean_absolute_difference_in_changes_between_members_as_percent_of_their_mean_size": 25.0}, "r²SCAN against HSE06": {"on_each_member's_sign": {"agree": 2, "disagree": 0}, "on_each_pair's_order": {"agree": 1, "disagree": 0}, "mean_difference": -0.15, "mean_absolute_difference_as_percent_of_the_mean_size": 93.8, "mean_absolute_difference_in_changes_between_members_as_percent_of_their_mean_size": 0.0}}}, {"quantity": "the level +1/0, in eV over the valence edge that each member names", "methods_and_checks": ["Plane-wave PAW DFT, with waves that fade out about a cutoff of 510 eV and end at 561, the one k-point (¼, ¼, ¼) and 0.01 eV of Gaussian smearing. The meta-GGA r²SCAN and the screened hybrid HSE06 each relaxed all the atoms, at a fixed lattice. Each cell is a periodic stack of 200 to 350 atoms or so, and a charge's images are corrected for in a model of layered dielectrics. Each charge has the lowest form that a search found near that site with the charge kept at the defect. Where a level lies outside the stack's gap, one of its charges is only metastable, and may lie several eV over a form that gives its carrier to the bands. A layer's band edges are calculated apart, in the same functional on a k-mesh, and lined up by the potential at its inner atoms. They are the bulk material's, and lack a thin layer's confinement, though a monolayer's are those of the lone sheet. A crystal's have r²SCAN's shift from spin–orbit coupling, which nothing else has, and a glass's lie in the tails of its bands. Against 10 measured levels of dangling bonds at Si and SiC under SiO₂, HSE06 was 0.58 eV off on average (28% of the gap). That failed our check, as it did no better between like cases than predicting no change. On Si its +1/0 levels were on average 0.31 eV too low (28%), and its 0/−1 levels 0.13 eV too high (12%). On SiC those of a C adatom over a second-layer C, which may not be the measured centre, were 2.01 eV too high (62%). Against 46 measured levels of main-group defects in bulk crystals, placed in the middle of such stacks' channels, HSE06 gave a value for 43, and was 0.13 eV off on average (7% of the gap). That missed our marks, but beat predicting no change between like cases. Against 24 measured levels of transition metals placed likewise, HSE06 was 0.18 eV off on average (13% of the gap). That passed our check. Against 9 measured levels in insulators, which are less surely assigned, HSE06 gave a value for 7, and was 0.54 eV off on average (8% of the insulator's calculated gap), mostly too low. That missed our marks, but beat predicting no change between like cases. Against 36 measured valence offsets at insulators, HSE06 was 0.73 eV off on average (36% of their size), mostly too low. That missed our marks, but beat predicting no change between like cases. HSE06's isotropic hyperfine couplings were a median of 22% from 9 measured ones. That missed our marks, but beat predicting no change between like cases."], "members": [{"member": "0%: a vacancy of Si, 8.4 Å into the Si from interface 1, Si(110) under nitrided SiO₂ (at Si66, which was bonded to four Si), from the valence edge of Si", "note": "In r²SCAN charge −4 lies 0.12 eV lower, by its relaxation alone, once the defect has moved to a site nearby, which isn't counted here. In charge −1 the atoms ended in different forms in HSE06 and r²SCAN, so part of their difference is one of structure.", "HSE06": 0.08, "HISS": 0.4, "TASK": -0.15, "r²SCAN": -0.01}, {"member": "25%: a vacancy of Si, 8.5 Å into the Si₀.₇₅Ge₀.₂₅ from interface 1, strained Si₀.₇₅Ge₀.₂₅(110) under nitrided SiO₂ (at Si66, which was bonded to three Ge and one Si), from the valence edge of Si₀.₇₅Ge₀.₂₅", "HSE06": -0.13, "HISS": 0.15, "TASK": -0.28, "r²SCAN": -0.21}], "agreement": {"margin": 0.05, "HISS against HSE06": {"on_each_member's_sign": {"agree": 1, "disagree": 1}, "on_each_pair's_order": {"agree": 1, "disagree": 0}, "mean_difference": 0.3, "mean_absolute_difference_as_percent_of_the_mean_size": 285.7, "mean_absolute_difference_in_changes_between_members_as_percent_of_their_mean_size": 19.0}, "TASK against HSE06": {"on_each_member's_sign": {"agree": 1, "disagree": 1}, "on_each_pair's_order": {"agree": 1, "disagree": 0}, "mean_difference": -0.19, "mean_absolute_difference_as_percent_of_the_mean_size": 181.0, "mean_absolute_difference_in_changes_between_members_as_percent_of_their_mean_size": 38.1}, "r²SCAN against HSE06": {"on_each_member's_sign": {"agree": 1, "disagree": 0, "too_close_to_tell": 1}, "on_each_pair's_order": {"agree": 1, "disagree": 0}, "mean_difference": -0.085, "mean_absolute_difference_as_percent_of_the_mean_size": 81.0, "mean_absolute_difference_in_changes_between_members_as_percent_of_their_mean_size": 4.8}}}, {"quantity": "the level 0/−1, in eV over the valence edge that each member names", "methods_and_checks": ["Plane-wave PAW DFT, with waves that fade out about a cutoff of 510 eV and end at 561, the one k-point (¼, ¼, ¼) and 0.01 eV of Gaussian smearing. The meta-GGA r²SCAN and the screened hybrid HSE06 each relaxed all the atoms, at a fixed lattice. Each cell is a periodic stack of 200 to 350 atoms or so, and a charge's images are corrected for in a model of layered dielectrics. Each charge has the lowest form that a search found near that site with the charge kept at the defect. Where a level lies outside the stack's gap, one of its charges is only metastable, and may lie several eV over a form that gives its carrier to the bands. A layer's band edges are calculated apart, in the same functional on a k-mesh, and lined up by the potential at its inner atoms. They are the bulk material's, and lack a thin layer's confinement, though a monolayer's are those of the lone sheet. A crystal's have r²SCAN's shift from spin–orbit coupling, which nothing else has, and a glass's lie in the tails of its bands. Against 10 measured levels of dangling bonds at Si and SiC under SiO₂, HSE06 was 0.58 eV off on average (28% of the gap). That failed our check, as it did no better between like cases than predicting no change. On Si its +1/0 levels were on average 0.31 eV too low (28%), and its 0/−1 levels 0.13 eV too high (12%). On SiC those of a C adatom over a second-layer C, which may not be the measured centre, were 2.01 eV too high (62%). Against 46 measured levels of main-group defects in bulk crystals, placed in the middle of such stacks' channels, HSE06 gave a value for 43, and was 0.13 eV off on average (7% of the gap). That missed our marks, but beat predicting no change between like cases. Against 24 measured levels of transition metals placed likewise, HSE06 was 0.18 eV off on average (13% of the gap). That passed our check. Against 9 measured levels in insulators, which are less surely assigned, HSE06 gave a value for 7, and was 0.54 eV off on average (8% of the insulator's calculated gap), mostly too low. That missed our marks, but beat predicting no change between like cases. Against 36 measured valence offsets at insulators, HSE06 was 0.73 eV off on average (36% of their size), mostly too low. That missed our marks, but beat predicting no change between like cases. HSE06's isotropic hyperfine couplings were a median of 22% from 9 measured ones. That missed our marks, but beat predicting no change between like cases."], "members": [{"member": "0%: a vacancy of Si, 8.4 Å into the Si from interface 1, Si(110) under nitrided SiO₂ (at Si66, which was bonded to four Si), from the valence edge of Si", "note": "In r²SCAN charge −4 lies 0.12 eV lower, by its relaxation alone, once the defect has moved to a site nearby, which isn't counted here. In charge −1 the atoms ended in different forms in HSE06 and r²SCAN, so part of their difference is one of structure.", "HSE06": 0.77, "HISS": 0.96, "TASK": 0.61, "r²SCAN": 0.5}, {"member": "25%: a vacancy of Si, 8.5 Å into the Si₀.₇₅Ge₀.₂₅ from interface 1, strained Si₀.₇₅Ge₀.₂₅(110) under nitrided SiO₂ (at Si66, which was bonded to three Ge and one Si), from the valence edge of Si₀.₇₅Ge₀.₂₅", "HSE06": 0.53, "TASK": 0.35, "r²SCAN": 0.29}]}, {"quantity": "the level −1/−2, in eV over the valence edge that each member names", "methods_and_checks": ["Plane-wave PAW DFT, with waves that fade out about a cutoff of 510 eV and end at 561, the one k-point (¼, ¼, ¼) and 0.01 eV of Gaussian smearing. The meta-GGA r²SCAN and the screened hybrid HSE06 each relaxed all the atoms, at a fixed lattice. Each cell is a periodic stack of 200 to 350 atoms or so, and a charge's images are corrected for in a model of layered dielectrics. Each charge has the lowest form that a search found near that site with the charge kept at the defect. Where a level lies outside the stack's gap, one of its charges is only metastable, and may lie several eV over a form that gives its carrier to the bands. A layer's band edges are calculated apart, in the same functional on a k-mesh, and lined up by the potential at its inner atoms. They are the bulk material's, and lack a thin layer's confinement, though a monolayer's are those of the lone sheet. A crystal's have r²SCAN's shift from spin–orbit coupling, which nothing else has, and a glass's lie in the tails of its bands. Against 10 measured levels of dangling bonds at Si and SiC under SiO₂, HSE06 was 0.58 eV off on average (28% of the gap). That failed our check, as it did no better between like cases than predicting no change. On Si its +1/0 levels were on average 0.31 eV too low (28%), and its 0/−1 levels 0.13 eV too high (12%). On SiC those of a C adatom over a second-layer C, which may not be the measured centre, were 2.01 eV too high (62%). Against 46 measured levels of main-group defects in bulk crystals, placed in the middle of such stacks' channels, HSE06 gave a value for 43, and was 0.13 eV off on average (7% of the gap). That missed our marks, but beat predicting no change between like cases. Against 24 measured levels of transition metals placed likewise, HSE06 was 0.18 eV off on average (13% of the gap). That passed our check. Against 9 measured levels in insulators, which are less surely assigned, HSE06 gave a value for 7, and was 0.54 eV off on average (8% of the insulator's calculated gap), mostly too low. That missed our marks, but beat predicting no change between like cases. Against 36 measured valence offsets at insulators, HSE06 was 0.73 eV off on average (36% of their size), mostly too low. That missed our marks, but beat predicting no change between like cases. HSE06's isotropic hyperfine couplings were a median of 22% from 9 measured ones. That missed our marks, but beat predicting no change between like cases."], "members": [{"member": "0%: a vacancy of Si, 8.4 Å into the Si from interface 1, Si(110) under nitrided SiO₂ (at Si66, which was bonded to four Si), from the valence edge of Si", "note": "In r²SCAN charge −4 lies 0.12 eV lower, by its relaxation alone, once the defect has moved to a site nearby, which isn't counted here. In charge −1 the atoms ended in different forms in HSE06 and r²SCAN, so part of their difference is one of structure.", "HSE06": 0.83, "HISS": 1.17, "TASK": 0.62, "r²SCAN": 0.66}, {"member": "25%: a vacancy of Si, 8.5 Å into the Si₀.₇₅Ge₀.₂₅ from interface 1, strained Si₀.₇₅Ge₀.₂₅(110) under nitrided SiO₂ (at Si66, which was bonded to three Ge and one Si), from the valence edge of Si₀.₇₅Ge₀.₂₅", "HSE06": 0.8}]}, {"quantity": "the formation energy of charge +2, in eV, with atoms exchanged with their elements and the Fermi level at the valence edge that each member names", "methods_and_checks": ["Plane-wave PAW DFT, with waves that fade out about a cutoff of 510 eV and end at 561, the one k-point (¼, ¼, ¼) and 0.01 eV of Gaussian smearing. The meta-GGA r²SCAN and the screened hybrid HSE06 each relaxed all the atoms, at a fixed lattice. Each cell is a periodic stack of 200 to 350 atoms or so, and a charge's images are corrected for in a model of layered dielectrics. Each charge has the lowest form that a search found near that site with the charge kept at the defect. Where a level lies outside the stack's gap, one of its charges is only metastable, and may lie several eV over a form that gives its carrier to the bands. A layer's band edges are calculated apart, in the same functional on a k-mesh, and lined up by the potential at its inner atoms. They are the bulk material's, and lack a thin layer's confinement, though a monolayer's are those of the lone sheet. A crystal's have r²SCAN's shift from spin–orbit coupling, which nothing else has, and a glass's lie in the tails of its bands. Against 10 measured levels of dangling bonds at Si and SiC under SiO₂, HSE06 was 0.58 eV off on average (28% of the gap). That failed our check, as it did no better between like cases than predicting no change. On Si its +1/0 levels were on average 0.31 eV too low (28%), and its 0/−1 levels 0.13 eV too high (12%). On SiC those of a C adatom over a second-layer C, which may not be the measured centre, were 2.01 eV too high (62%). Against 46 measured levels of main-group defects in bulk crystals, placed in the middle of such stacks' channels, HSE06 gave a value for 43, and was 0.13 eV off on average (7% of the gap). That missed our marks, but beat predicting no change between like cases. Against 24 measured levels of transition metals placed likewise, HSE06 was 0.18 eV off on average (13% of the gap). That passed our check. Against 9 measured levels in insulators, which are less surely assigned, HSE06 gave a value for 7, and was 0.54 eV off on average (8% of the insulator's calculated gap), mostly too low. That missed our marks, but beat predicting no change between like cases. Against 36 measured valence offsets at insulators, HSE06 was 0.73 eV off on average (36% of their size), mostly too low. That missed our marks, but beat predicting no change between like cases. HSE06's isotropic hyperfine couplings were a median of 22% from 9 measured ones. That missed our marks, but beat predicting no change between like cases."], "members": [{"member": "0%: a vacancy of Si, 8.4 Å into the Si from interface 1, Si(110) under nitrided SiO₂ (at Si66, which was bonded to four Si), from the valence edge of Si", "note": "In r²SCAN charge −4 lies 0.12 eV lower, by its relaxation alone, once the defect has moved to a site nearby, which isn't counted here. In charge −1 the atoms ended in different forms in HSE06 and r²SCAN, so part of their difference is one of structure.", "HSE06": 4.13, "HISS": 4.24, "r²SCAN": 4.22}, {"member": "25%: a vacancy of Si, 8.5 Å into the Si₀.₇₅Ge₀.₂₅ from interface 1, strained Si₀.₇₅Ge₀.₂₅(110) under nitrided SiO₂ (at Si66, which was bonded to three Ge and one Si), from the valence edge of Si₀.₇₅Ge₀.₂₅", "HSE06": 3.75, "HISS": 3.96, "r²SCAN": 3.87}], "agreement": {"margin": 0.05, "all methods": {"on_each_member's_sign": {"agree": 2, "disagree": 0}, "on_each_pair's_order": {"agree": 1, "disagree": 0}}, "HISS against HSE06": {"on_each_member's_sign": {"agree": 2, "disagree": 0}, "on_each_pair's_order": {"agree": 1, "disagree": 0}, "mean_difference": 0.16, "mean_absolute_difference_as_percent_of_the_mean_size": 4.1, "mean_absolute_difference_in_changes_between_members_as_percent_of_their_mean_size": 26.3}, "r²SCAN against HSE06": {"on_each_member's_sign": {"agree": 2, "disagree": 0}, "on_each_pair's_order": {"agree": 1, "disagree": 0}, "mean_difference": 0.105, "mean_absolute_difference_as_percent_of_the_mean_size": 2.7, "mean_absolute_difference_in_changes_between_members_as_percent_of_their_mean_size": 7.9}}}, {"quantity": "the formation energy of charge +1, in eV, with atoms exchanged with their elements and the Fermi level at the valence edge that each member names", "methods_and_checks": ["Plane-wave PAW DFT, with waves that fade out about a cutoff of 510 eV and end at 561, the one k-point (¼, ¼, ¼) and 0.01 eV of Gaussian smearing. The meta-GGA r²SCAN and the screened hybrid HSE06 each relaxed all the atoms, at a fixed lattice. Each cell is a periodic stack of 200 to 350 atoms or so, and a charge's images are corrected for in a model of layered dielectrics. Each charge has the lowest form that a search found near that site with the charge kept at the defect. Where a level lies outside the stack's gap, one of its charges is only metastable, and may lie several eV over a form that gives its carrier to the bands. A layer's band edges are calculated apart, in the same functional on a k-mesh, and lined up by the potential at its inner atoms. They are the bulk material's, and lack a thin layer's confinement, though a monolayer's are those of the lone sheet. A crystal's have r²SCAN's shift from spin–orbit coupling, which nothing else has, and a glass's lie in the tails of its bands. Against 10 measured levels of dangling bonds at Si and SiC under SiO₂, HSE06 was 0.58 eV off on average (28% of the gap). That failed our check, as it did no better between like cases than predicting no change. On Si its +1/0 levels were on average 0.31 eV too low (28%), and its 0/−1 levels 0.13 eV too high (12%). On SiC those of a C adatom over a second-layer C, which may not be the measured centre, were 2.01 eV too high (62%). Against 46 measured levels of main-group defects in bulk crystals, placed in the middle of such stacks' channels, HSE06 gave a value for 43, and was 0.13 eV off on average (7% of the gap). That missed our marks, but beat predicting no change between like cases. Against 24 measured levels of transition metals placed likewise, HSE06 was 0.18 eV off on average (13% of the gap). That passed our check. Against 9 measured levels in insulators, which are less surely assigned, HSE06 gave a value for 7, and was 0.54 eV off on average (8% of the insulator's calculated gap), mostly too low. That missed our marks, but beat predicting no change between like cases. Against 36 measured valence offsets at insulators, HSE06 was 0.73 eV off on average (36% of their size), mostly too low. That missed our marks, but beat predicting no change between like cases. HSE06's isotropic hyperfine couplings were a median of 22% from 9 measured ones. That missed our marks, but beat predicting no change between like cases."], "members": [{"member": "0%: a vacancy of Si, 8.4 Å into the Si from interface 1, Si(110) under nitrided SiO₂ (at Si66, which was bonded to four Si), from the valence edge of Si", "note": "In r²SCAN charge −4 lies 0.12 eV lower, by its relaxation alone, once the defect has moved to a site nearby, which isn't counted here. In charge −1 the atoms ended in different forms in HSE06 and r²SCAN, so part of their difference is one of structure.", "HSE06": 4.06, "HISS": 4.31, "r²SCAN": 3.99}, {"member": "25%: a vacancy of Si, 8.5 Å into the Si₀.₇₅Ge₀.₂₅ from interface 1, strained Si₀.₇₅Ge₀.₂₅(110) under nitrided SiO₂ (at Si66, which was bonded to three Ge and one Si), from the valence edge of Si₀.₇₅Ge₀.₂₅", "HSE06": 3.51, "HISS": 3.85, "r²SCAN": 3.48}], "agreement": {"margin": 0.05, "all methods": {"on_each_member's_sign": {"agree": 2, "disagree": 0}, "on_each_pair's_order": {"agree": 1, "disagree": 0}}, "HISS against HSE06": {"on_each_member's_sign": {"agree": 2, "disagree": 0}, "on_each_pair's_order": {"agree": 1, "disagree": 0}, "mean_difference": 0.295, "mean_absolute_difference_as_percent_of_the_mean_size": 7.8, "mean_absolute_difference_in_changes_between_members_as_percent_of_their_mean_size": 16.4}, "r²SCAN against HSE06": {"on_each_member's_sign": {"agree": 2, "disagree": 0}, "on_each_pair's_order": {"agree": 1, "disagree": 0}, "mean_difference": -0.05, "mean_absolute_difference_as_percent_of_the_mean_size": 1.3, "mean_absolute_difference_in_changes_between_members_as_percent_of_their_mean_size": 7.3}}}, {"quantity": "the formation energy of charge 0, in eV, with atoms exchanged with their elements", "methods_and_checks": ["Plane-wave PAW DFT, with waves that fade out about a cutoff of 510 eV and end at 561, the one k-point (¼, ¼, ¼) and 0.01 eV of Gaussian smearing. The meta-GGA r²SCAN and the screened hybrid HSE06 each relaxed all the atoms, at a fixed lattice. Each cell is a periodic stack of 200 to 350 atoms or so, and a charge's images are corrected for in a model of layered dielectrics. Each charge has the lowest form that a search found near that site with the charge kept at the defect. Where a level lies outside the stack's gap, one of its charges is only metastable, and may lie several eV over a form that gives its carrier to the bands. A layer's band edges are calculated apart, in the same functional on a k-mesh, and lined up by the potential at its inner atoms. They are the bulk material's, and lack a thin layer's confinement, though a monolayer's are those of the lone sheet. A crystal's have r²SCAN's shift from spin–orbit coupling, which nothing else has, and a glass's lie in the tails of its bands. Against 10 measured levels of dangling bonds at Si and SiC under SiO₂, HSE06 was 0.58 eV off on average (28% of the gap). That failed our check, as it did no better between like cases than predicting no change. On Si its +1/0 levels were on average 0.31 eV too low (28%), and its 0/−1 levels 0.13 eV too high (12%). On SiC those of a C adatom over a second-layer C, which may not be the measured centre, were 2.01 eV too high (62%). Against 46 measured levels of main-group defects in bulk crystals, placed in the middle of such stacks' channels, HSE06 gave a value for 43, and was 0.13 eV off on average (7% of the gap). That missed our marks, but beat predicting no change between like cases. Against 24 measured levels of transition metals placed likewise, HSE06 was 0.18 eV off on average (13% of the gap). That passed our check. Against 9 measured levels in insulators, which are less surely assigned, HSE06 gave a value for 7, and was 0.54 eV off on average (8% of the insulator's calculated gap), mostly too low. That missed our marks, but beat predicting no change between like cases. Against 36 measured valence offsets at insulators, HSE06 was 0.73 eV off on average (36% of their size), mostly too low. That missed our marks, but beat predicting no change between like cases. HSE06's isotropic hyperfine couplings were a median of 22% from 9 measured ones. That missed our marks, but beat predicting no change between like cases."], "members": [{"member": "0%: a vacancy of Si, 8.4 Å into the Si from interface 1, Si(110) under nitrided SiO₂ (at Si66, which was bonded to four Si), from the valence edge of Si", "note": "In r²SCAN charge −4 lies 0.12 eV lower, by its relaxation alone, once the defect has moved to a site nearby, which isn't counted here. In charge −1 the atoms ended in different forms in HSE06 and r²SCAN, so part of their difference is one of structure.", "HSE06": 4.14, "HISS": 4.71, "r²SCAN": 3.98}, {"member": "25%: a vacancy of Si, 8.5 Å into the Si₀.₇₅Ge₀.₂₅ from interface 1, strained Si₀.₇₅Ge₀.₂₅(110) under nitrided SiO₂ (at Si66, which was bonded to three Ge and one Si), from the valence edge of Si₀.₇₅Ge₀.₂₅", "HSE06": 3.39, "HISS": 4.0, "r²SCAN": 3.27}], "agreement": {"margin": 0.05, "all methods": {"on_each_member's_sign": {"agree": 2, "disagree": 0}, "on_each_pair's_order": {"agree": 1, "disagree": 0}}, "HISS against HSE06": {"on_each_member's_sign": {"agree": 2, "disagree": 0}, "on_each_pair's_order": {"agree": 1, "disagree": 0}, "mean_difference": 0.59, "mean_absolute_difference_as_percent_of_the_mean_size": 15.7, "mean_absolute_difference_in_changes_between_members_as_percent_of_their_mean_size": 5.3}, "r²SCAN against HSE06": {"on_each_member's_sign": {"agree": 2, "disagree": 0}, "on_each_pair's_order": {"agree": 1, "disagree": 0}, "mean_difference": -0.14, "mean_absolute_difference_as_percent_of_the_mean_size": 3.7, "mean_absolute_difference_in_changes_between_members_as_percent_of_their_mean_size": 5.3}}}, {"quantity": "the formation energy of charge −1, in eV, with atoms exchanged with their elements and the Fermi level at the valence edge that each member names", "methods_and_checks": ["Plane-wave PAW DFT, with waves that fade out about a cutoff of 510 eV and end at 561, the one k-point (¼, ¼, ¼) and 0.01 eV of Gaussian smearing. The meta-GGA r²SCAN and the screened hybrid HSE06 each relaxed all the atoms, at a fixed lattice. Each cell is a periodic stack of 200 to 350 atoms or so, and a charge's images are corrected for in a model of layered dielectrics. Each charge has the lowest form that a search found near that site with the charge kept at the defect. Where a level lies outside the stack's gap, one of its charges is only metastable, and may lie several eV over a form that gives its carrier to the bands. A layer's band edges are calculated apart, in the same functional on a k-mesh, and lined up by the potential at its inner atoms. They are the bulk material's, and lack a thin layer's confinement, though a monolayer's are those of the lone sheet. A crystal's have r²SCAN's shift from spin–orbit coupling, which nothing else has, and a glass's lie in the tails of its bands. Against 10 measured levels of dangling bonds at Si and SiC under SiO₂, HSE06 was 0.58 eV off on average (28% of the gap). That failed our check, as it did no better between like cases than predicting no change. On Si its +1/0 levels were on average 0.31 eV too low (28%), and its 0/−1 levels 0.13 eV too high (12%). On SiC those of a C adatom over a second-layer C, which may not be the measured centre, were 2.01 eV too high (62%). Against 46 measured levels of main-group defects in bulk crystals, placed in the middle of such stacks' channels, HSE06 gave a value for 43, and was 0.13 eV off on average (7% of the gap). That missed our marks, but beat predicting no change between like cases. Against 24 measured levels of transition metals placed likewise, HSE06 was 0.18 eV off on average (13% of the gap). That passed our check. Against 9 measured levels in insulators, which are less surely assigned, HSE06 gave a value for 7, and was 0.54 eV off on average (8% of the insulator's calculated gap), mostly too low. That missed our marks, but beat predicting no change between like cases. Against 36 measured valence offsets at insulators, HSE06 was 0.73 eV off on average (36% of their size), mostly too low. That missed our marks, but beat predicting no change between like cases. HSE06's isotropic hyperfine couplings were a median of 22% from 9 measured ones. That missed our marks, but beat predicting no change between like cases."], "members": [{"member": "0%: a vacancy of Si, 8.4 Å into the Si from interface 1, Si(110) under nitrided SiO₂ (at Si66, which was bonded to four Si), from the valence edge of Si", "note": "In r²SCAN charge −4 lies 0.12 eV lower, by its relaxation alone, once the defect has moved to a site nearby, which isn't counted here. In charge −1 the atoms ended in different forms in HSE06 and r²SCAN, so part of their difference is one of structure.", "HSE06": 4.91, "HISS": 5.66, "r²SCAN": 4.48}, {"member": "25%: a vacancy of Si, 8.5 Å into the Si₀.₇₅Ge₀.₂₅ from interface 1, strained Si₀.₇₅Ge₀.₂₅(110) under nitrided SiO₂ (at Si66, which was bonded to three Ge and one Si), from the valence edge of Si₀.₇₅Ge₀.₂₅", "HSE06": 3.91, "HISS": 4.71, "r²SCAN": 3.55}], "agreement": {"margin": 0.05, "all methods": {"on_each_member's_sign": {"agree": 2, "disagree": 0}, "on_each_pair's_order": {"agree": 1, "disagree": 0}}, "HISS against HSE06": {"on_each_member's_sign": {"agree": 2, "disagree": 0}, "on_each_pair's_order": {"agree": 1, "disagree": 0}, "mean_difference": 0.775, "mean_absolute_difference_as_percent_of_the_mean_size": 17.6, "mean_absolute_difference_in_changes_between_members_as_percent_of_their_mean_size": 5.0}, "r²SCAN against HSE06": {"on_each_member's_sign": {"agree": 2, "disagree": 0}, "on_each_pair's_order": {"agree": 1, "disagree": 0}, "mean_difference": -0.395, "mean_absolute_difference_as_percent_of_the_mean_size": 9.0, "mean_absolute_difference_in_changes_between_members_as_percent_of_their_mean_size": 7.0}}}, {"quantity": "the formation energy of charge −2, in eV, with atoms exchanged with their elements and the Fermi level at the valence edge that each member names", "methods_and_checks": ["Plane-wave PAW DFT, with waves that fade out about a cutoff of 510 eV and end at 561, the one k-point (¼, ¼, ¼) and 0.01 eV of Gaussian smearing. The meta-GGA r²SCAN and the screened hybrid HSE06 each relaxed all the atoms, at a fixed lattice. Each cell is a periodic stack of 200 to 350 atoms or so, and a charge's images are corrected for in a model of layered dielectrics. Each charge has the lowest form that a search found near that site with the charge kept at the defect. Where a level lies outside the stack's gap, one of its charges is only metastable, and may lie several eV over a form that gives its carrier to the bands. A layer's band edges are calculated apart, in the same functional on a k-mesh, and lined up by the potential at its inner atoms. They are the bulk material's, and lack a thin layer's confinement, though a monolayer's are those of the lone sheet. A crystal's have r²SCAN's shift from spin–orbit coupling, which nothing else has, and a glass's lie in the tails of its bands. Against 10 measured levels of dangling bonds at Si and SiC under SiO₂, HSE06 was 0.58 eV off on average (28% of the gap). That failed our check, as it did no better between like cases than predicting no change. On Si its +1/0 levels were on average 0.31 eV too low (28%), and its 0/−1 levels 0.13 eV too high (12%). On SiC those of a C adatom over a second-layer C, which may not be the measured centre, were 2.01 eV too high (62%). Against 46 measured levels of main-group defects in bulk crystals, placed in the middle of such stacks' channels, HSE06 gave a value for 43, and was 0.13 eV off on average (7% of the gap). That missed our marks, but beat predicting no change between like cases. Against 24 measured levels of transition metals placed likewise, HSE06 was 0.18 eV off on average (13% of the gap). That passed our check. Against 9 measured levels in insulators, which are less surely assigned, HSE06 gave a value for 7, and was 0.54 eV off on average (8% of the insulator's calculated gap), mostly too low. That missed our marks, but beat predicting no change between like cases. Against 36 measured valence offsets at insulators, HSE06 was 0.73 eV off on average (36% of their size), mostly too low. That missed our marks, but beat predicting no change between like cases. HSE06's isotropic hyperfine couplings were a median of 22% from 9 measured ones. That missed our marks, but beat predicting no change between like cases."], "members": [{"member": "0%: a vacancy of Si, 8.4 Å into the Si from interface 1, Si(110) under nitrided SiO₂ (at Si66, which was bonded to four Si), from the valence edge of Si", "note": "In r²SCAN charge −4 lies 0.12 eV lower, by its relaxation alone, once the defect has moved to a site nearby, which isn't counted here. In charge −1 the atoms ended in different forms in HSE06 and r²SCAN, so part of their difference is one of structure.", "HSE06": 5.74, "HISS": 6.84, "r²SCAN": 5.14}, {"member": "25%: a vacancy of Si, 8.5 Å into the Si₀.₇₅Ge₀.₂₅ from interface 1, strained Si₀.₇₅Ge₀.₂₅(110) under nitrided SiO₂ (at Si66, which was bonded to three Ge and one Si), from the valence edge of Si₀.₇₅Ge₀.₂₅", "HSE06": 4.72, "HISS": 5.85, "r²SCAN": 4.13}], "agreement": {"margin": 0.05, "all methods": {"on_each_member's_sign": {"agree": 2, "disagree": 0}, "on_each_pair's_order": {"agree": 1, "disagree": 0}}, "HISS against HSE06": {"on_each_member's_sign": {"agree": 2, "disagree": 0}, "on_each_pair's_order": {"agree": 1, "disagree": 0}, "mean_difference": 1.11, "mean_absolute_difference_as_percent_of_the_mean_size": 21.3, "mean_absolute_difference_in_changes_between_members_as_percent_of_their_mean_size": 2.9}, "r²SCAN against HSE06": {"on_each_member's_sign": {"agree": 2, "disagree": 0}, "on_each_pair's_order": {"agree": 1, "disagree": 0}, "mean_difference": -0.595, "mean_absolute_difference_as_percent_of_the_mean_size": 11.4, "mean_absolute_difference_in_changes_between_members_as_percent_of_their_mean_size": 1.0}}}]}